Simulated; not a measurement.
{"formula": "Co3Te2Se2", "space_group": "C2/m", "property": "altermagnetism and spin splitting", "method": {"name": "r²SCAN", "program": "dft", "known_error": "Its classing of a given order agreed with a second analysis for all 137 antiferromagnets in our tests, so it is as sure as the calculated order and structure."}, "notes": ["The values leave out spin–orbit coupling.", "The remaining notes are on the crystal's structure and ground state.", "Without a U, r²SCAN can turn an insulating sulfide or selenide with moments into a metal, as r²SCAN did GaV₄S₈ in our tests, though most such metals had no gap in HSE06 either.", "r²SCAN can give a metal moments that are too large, or that the real one lacks, and can choose the wrong order."], "values": {"is_altermagnet": false, "largest_spin_moment_within_a_sphere_μB": 1.73}, "structure": {"cell": {"a": 12.206, "b": 3.792, "c": 6.382, "beta": 117.79}, "sites": [["Co", "2a", 0, 0, 0], ["Co", "4i", 0.2543, 0, 0.2308], ["Te", "4i", 0.3704, 0, 0.6928], ["Se", "4i", 0.1378, 0, 0.8155]], "relaxed_in": "r²SCAN", "starting_structure": "a calculated one from the Alexandria database"}, "ground_state": {"method": "r²SCAN", "program": "dft", "energy_above_hull_meV_per_atom": 68, "magnetic_order": "antiferromagnetic"}, "notes_on_the_results": {"notes": ["In the calculated order, spins are opposed in all of the Co1–Co2 pairs at 2.75 Å and in all of the Co2–Co2 pairs at 3.46 Å. An element's sites are numbered as they come in the structure. The real crystal's pattern can be another.", "It isn't an altermagnet, since a translation takes one spin's atoms to the other's, which makes the two spins' bands the same at every k-point. None of the orders that were searched is one."]}}